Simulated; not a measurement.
{"material": "perovskite SrTiO₃ with 1 La for Sr and 1 Na for Sr in 4 formula units, in the lowest arrangement found, stress-free", "wanted": "its permittivity, soft modes and gap, as a capacitor's dielectric", "series": ["perovskite SrTiO₃ with 1 La for Sr in 4 formula units, made neutral, in the lowest arrangement found, stress-free: what makes it neutral changes", "perovskite SrTiO₃ with n times 1 La for Sr and 1 Na for Sr, in the lowest arrangement found, stress-free: the share changes", "perovskite SrTiO₃ with 1 La for Sr and 1 M for Sr in 4 formula units, in the lowest arrangement found, stress-free: M changes", "perovskite SrTiO₃ with 1 M for Sr and 1 Na for Sr in 4 formula units, in the lowest arrangement found, stress-free: M changes"], "method": "Plane-wave PAW DFT in VASP 6.6.1 (a patched build, r10), at 0 K and without spin, in a neutral periodic cell, Sr₂LaNaTi₄O₁₂. It has a cutoff of 600 eV, mostly the GW potentials, a correction for Pulay stress, and 16 k-points, moved a quarter of a step off Γ. The learned potential PET-MAD relaxed all 3 distinct arrangements of the added and missing atoms. It then searched for distortions from 40 shaken starts, and PBEsol relaxed its lowest 3 minima and went on from the lowest. Each functional relaxed the atoms and the lattice itself, and went on downhill wherever a vibration at Γ was unstable, alone or with a strain, whose stiffness was taken from the learned potential. So only distortions with this cell's period were tried. Force constants are by central differences: along all 57 directions in PBEsol, and along the soft and polar ones (15 in r²SCAN+rVV10 and 14 in the LDA) in the others, with PBEsol's between the rest. Optical permittivities and Born charges are by perturbation theory, which VASP doesn't have for meta-GGAs. So each permittivity that is labelled r²SCAN+rVV10 has that functional's structure and forces, but PBEsol's optical part and Born charges on that structure. For fields of 1 MV/cm, the atoms are relaxed at fixed strain under the field's forces on their zero-field Born charges, with the symmetry that the field leaves. Gaps are on a finer mesh through Γ. A hybrid's is for the r²SCAN+rVV10 structure, as PBEsol's gap there plus the hybrid's change from it on a coarse mesh. The dielectric-dependent hybrid is PBE0 with its share of exact exchange set to 1 over PBEsol's mean optical permittivity there. In r²SCAN+rVV10 the force on an atom of Na has a numerical ripple as it crosses the real-space grid. That was measured by sliding the whole crystal rigidly, at one k-point, and taken off the force constants, though some of it remains in the structure and in the values in a field. ", "definitions": "Permittivities are relative and at fixed strain, for one domain with classical ions at 0 K, and have no part from moving walls, hopping defects or carriers. a, b and c are the conventional axes of the ideal perovskite structure, as this cell deforms them. Where it shears them, values along a, b and c are along the three perpendicular directions that lie nearest to them. A mean is a third of the trace. A numerical range is for every force constant being 0.1 eV/Å² stiffer or softer, and a permittivity is given as over a value where a direction that carries a dipole is too flat to resolve. The permittivity between two fields is the change in electric displacement over the change in field, each applied to the relaxed cell. An axis's soft mode is the lowest transverse vibration that gives at least a tenth of the ions' permittivity along it, or else the one that gives most. Where several give about a tenth, a slight change in the forces can change which that is. A negative frequency is an imaginary one. A polar distortion is one that allows a polarisation which the ions on their ideal sites wouldn't, and may be only a dopant's off-centring. Shifts are from the nearest ideal sites, less the anions' mean shift. Their polarisation has no part from the electrons, and includes that of the atoms that move around a dopant or vacancy, which isn't ferroelectricity. Space groups hold within 0.012 Å, and coordinations are Hoppe's effective ones. A cell's framework is the bonds of the cations on Ti's sites, up to 1.3 times each one's mean length. The cell counts as its phase while it keeps most of the ideal framework's bonds, gains few others, and keeps roughly its shape, so it may be tilted, distorted, or rebuilt around a dopant.", "known_errors": ["Against measurements, where the first method is judged by marks that were set beforehand. In these checks alone, a cell with any polar distortion counts as having a 1/ε of 0, since none of the measured crystals is ferroelectric.", "1/ε of titanates and KTaO₃ at room temperature, in r²SCAN+rVV10, PBEsol and the LDA: 5 values are off by a mean 46%, 61% and 32%, or with signs −43%, −61% and −12% (mark 20%). That misses. Scored again afterwards, with each polar cell's own permittivity: 5 values are off by a mean 36%, 42% and 32%, or with signs −33%, −41% and −12%.", "1/ε of rutile, titanates and BaZrO₃ under 50 K, in r²SCAN+rVV10, PBEsol and the LDA: 6 values are off by a mean 32%, 49% and 31%, or with signs −27%, −49% and −2.7% (mark 20%). That misses.", "1/ε between undoped oxides or their axes, in r²SCAN+rVV10, PBEsol and the LDA: 20 changes are off by 23%, 24% and 26% of their mean size (mark 50%); the sign is right in 20, 20 and 20 of 20 (mark 80%). That passes. Scored again afterwards, with each polar cell's own permittivity: 20 changes are off by 24%, 26% and 26% of their mean size; the sign is right in 20, 19 and 20 of 20.", "1/ε with doping or alloying, in rutile, perovskites and MgO, where Al in rutile has only a sign, in r²SCAN+rVV10, PBEsol and the LDA: 7 changes are off by 132%, 122% and 136% of their mean size (mark 50%); the sign is right in 8, 5 and 7 of 10 (mark 80%). That misses. Scored again afterwards, with each polar cell's own permittivity: 7 changes are off by 62%, 72% and 63% of their mean size; the sign is right in 8, 6 and 7 of 10.", "Whether a crystal, alloy or strained film is ferroelectric when cold, in r²SCAN+rVV10, PBEsol and the LDA: it's right in 17, 15 and 17 of 19 (mark 80%). That passes.", "SrTiO₃'s permittivity between ±1 MV/cm at room temperature, from a fit that is probably extrapolated, and which of two directions in rutile a field lowers more, in r²SCAN+rVV10, PBEsol and the LDA: 1 value is off by 39%, 54% and 17%, or with signs 39%, 54% and 17% (mark 30%); the sign is right in 1, 1 and 1 of 1 (mark 100%). That misses.", "Undoped oxides' soft modes at room temperature, in r²SCAN+rVV10, PBEsol and the LDA: 11 values are off by a mean 17%, 27% and 15%, or with signs −14%, −27% and −9% (mark 15%). That misses.", "Undoped oxides' lattice constants at room temperature, in r²SCAN+rVV10, PBEsol and the LDA: 12 values are off by a mean 0.2%, 0.3% and 1.2%, or with signs −0.2%, −0.3% and −1.2% (mark 0.5%). That passes.", "Undoped oxides' optical permittivity, which for the first method is PBEsol's on its structure, in r²SCAN+rVV10, PBEsol and the LDA: 7 values are off by a mean 15%, 16% and 15%, or with signs 15%, 16% and 15% (mark 10%). That misses.", "Undoped oxides' gaps, mostly optical ones, in HSE06, the dielectric-dependent hybrid, r²SCAN+rVV10, PBEsol and the LDA: 18 values are off by a mean 8%, 6%, 29%, 42% and 40%, or with signs −2.6%, 3.0%, −29%, −42% and −40% (mark 10%); 11 changes are off by 38%, 20%, 38%, 48% and 43% of their mean size (mark 50%); the sign is right in 10, 11, 10, 9 and 10 of 11 (mark 80%). That passes.", "Undoped SrTiO₃ is slightly ferroelectric here in r²SCAN+rVV10 and PBEsol, but not in the LDA, so a change that undoes this can raise its permittivity. The real crystal isn't polar even when cold, because of its ions' quantum motion, which is left out here.", "A ferroelectric cell's permittivity is that of one frozen domain. So a dopant or strain that makes it more polar can lower it here, and yet raise it at room temperature, by bringing the Curie point nearer. No such permittivity has a check against measurements.", "A finer k-mesh moved a soft mode's force constant by up to 0.1 eV/Å² in rutile, anatase and SrTiO₃, which is about 3% of a permittivity of 100, and 30% of one of 1,000. Equivalent axes can differ by as much. Four cases were repeated whole on finer meshes, which moved their gaps by under 1%.", "In the first 63 repeats in Quantum ESPRESSO, with other potentials, PBEsol's 1/ε differed by a median 3%. Soft crystals differed more: KTaO₃'s permittivity was about 330 here and 2,500 there, and BaO's 109 and 75.", "A doped cell is one arrangement, and not an average over them. So the arrangement, and the cell's shape, can decide the sign of a change, and of a trend with the share.", "The learned potential slightly favours polar forms. Of the first 135 cells that were searched again from another seed, two ended lower, by 1 and 4 meV per formula unit. "], "doubts": ["Some of these results are doubtful; see the notes after them."], "static_permittivity_along_a_b_c": {"r²SCAN+rVV10": [253, 540, 800], "PBEsol": [251, 235, 1040], "LDA": [163, 670, 325]}, "mean_static_permittivity": {"r²SCAN+rVV10": 530, "PBEsol": 510, "LDA": 385}, "principal_static_permittivities": {"r²SCAN+rVV10": [238, 560, 800], "PBEsol": [181, 299, 1050], "LDA": [163, 325, 670]}, "optical_permittivity_along_a_b_c": {"PBEsol on the r²SCAN+rVV10 structure": [6.29, 6.36, 6.33], "PBEsol": [6.25, 6.26, 6.3], "LDA": [6.31, 6.44, 6.36]}, "along c (the most polarisable axis in PBEsol)": {"static_permittivity's_numerical_range": {"r²SCAN+rVV10": [540, 2740], "PBEsol": [590, "no upper bound"], "LDA": [270, 440]}, "permittivity_between_fields_of_±1_MV_per_cm": {"r²SCAN+rVV10": 212, "PBEsol": 223, "LDA": 180}, "polarisation_gained_in_each_field_uC_per_cm2": {"r²SCAN+rVV10": [17.02, 20.29], "PBEsol": [16.47, 22.91], "LDA": [15.86, 15.86]}, "energy_stored_in_each_field_J_per_cm3": {"r²SCAN+rVV10": [5.38, 5.9], "PBEsol": [5.49, 5.99], "LDA": [6.2, 6.2]}}, "soft_mode_along_a_b_c_per_cm": {"r²SCAN+rVV10": [51, 51, 42], "PBEsol": [53, 53, 34], "LDA": [82, 54, 60]}, "its_share_of_the_ions'_permittivity": {"r²SCAN+rVV10": [0.11, 0.35, 0.76], "PBEsol": [0.19, 0.15, 0.82], "LDA": [0.12, 0.75, 0.54]}, "the_cell's_lowest_and_highest_optical_vibration_per_cm": {"PBEsol": [34, 818]}, "gap_eV": {"r²SCAN+rVV10": 2.53, "PBEsol": 2.2, "LDA": 2.15, "HSE06": 3.66, "dielectric-dependent hybrid": 3.56}, "dielectric-dependent_hybrid's_share_of_exact_exchange": 0.158, "space_group": {"r²SCAN+rVV10": "P1, with a polar distortion", "PBEsol": "P1, with a polar distortion", "LDA": "Amm2, with a polar distortion"}, "a_b_c_A": {"r²SCAN+rVV10": [3.896, 3.862, 3.873], "PBEsol": [3.892, 3.861, 3.864], "LDA": [3.86, 3.817, 3.832]}, "angles_deg": {"r²SCAN+rVV10": [90.0, 90.0, 90.0], "PBEsol": [90.0, 90.0, 90.0], "LDA": [90.0, 90.0, 90.0]}, "volume_per_formula_unit_A3": {"r²SCAN+rVV10": 58.29, "PBEsol": 58.08, "LDA": 56.46}, "mean_polar_shift_of_Ti_along_a_b_c_A": {"r²SCAN+rVV10": [-0.018, -0.033, 0.006], "PBEsol": [-0.023, -0.055, 0.013], "LDA": [-0.009, 0.0, 0.0]}, "polarisation_of_the_ions'_shifts_by_formal_charges_uC_per_cm2": {"r²SCAN+rVV10": 5.7, "PBEsol": 9.2, "LDA": 1.4}, "mean_angle_at_the_anions_that_join_octahedra_deg": {"r²SCAN+rVV10": 166.7, "PBEsol": 165.9, "LDA": 165.2}, "what_explains_them_in_r²SCAN+rVV10": {"by_element": {"Sr": {"mean_bond_A": 2.707, "shortest_bond_A": 2.551, "coordination": 11.1, "largest_shift_A": 0.04, "mean_PBEsol_born_charge_along_a_b_c_e": [2.6, 2.47, 2.48]}, "Na": {"mean_bond_A": 2.705, "shortest_bond_A": 2.494, "coordination": 10.1, "largest_shift_A": 0.05, "mean_PBEsol_born_charge_along_a_b_c_e": [1.19, 1.16, 1.19]}, "La": {"mean_bond_A": 2.633, "shortest_bond_A": 2.521, "coordination": 10.5, "largest_shift_A": 0.03, "mean_PBEsol_born_charge_along_a_b_c_e": [4.18, 4.2, 4.07]}, "Ti": {"mean_bond_A": 1.949, "shortest_bond_A": 1.904, "coordination": 5.9, "largest_shift_A": 0.07, "mean_PBEsol_born_charge_along_a_b_c_e": [6.99, 7.14, 7.12]}, "O": {"largest_shift_A": 0.3, "mean_PBEsol_born_charge_along_a_b_c_e": [-3.21, -3.24, -3.23]}}, "framework's_bonds": {"ideal": 24, "lost": 0, "new": 0}, "valence_edge": {"over_the_mean_potential_at_the_oxygen_cores_eV": 122.13, "elements'_shares": {"O": 0.98}}, "conduction_edge": {"over_the_mean_potential_at_the_oxygen_cores_eV": 124.67, "elements'_shares": {"Ti": 0.93}}}, "changes": {"from": "perovskite SrTiO₃, stress-free", "1000 over the mean static permittivity": {"r²SCAN+rVV10": 0.4, "PBEsol": -1.1, "LDA": 1.1, "methods_agree_on_the_sign": "no"}, "the permittivity between fields of ±1 MV/cm along the most polarisable axis": {"r²SCAN+rVV10": -27.0, "PBEsol": -44.0, "LDA": -15.0, "methods_agree_on_the_sign": "yes"}, "the gap, in eV": {"r²SCAN+rVV10": 0.15, "PBEsol": 0.08, "LDA": 0.17, "HSE06": 0.17, "dielectric-dependent hybrid": 0.14, "methods_agree_on_the_sign": "yes"}}, "second_code": {"method": "PBEsol in Quantum ESPRESSO 7.5, with PseudoDojo's norm-conserving potentials at 100 Ry, on VASP's PBEsol structure and k-points. It has its own optical permittivity, Born charges and forces, with the ions free only along VASP's responses to fields. A negative inverse means that this structure is unstable there.", "1000_over_each_principal_static_permittivity": {"VASP": [1.0, 3.3, 5.5], "Quantum ESPRESSO": [1.3, 3.8, 5.9]}, "mean_optical_permittivity": {"VASP": 6.27, "Quantum ESPRESSO": 6.2}, "its_pressure_less_VASP's_GPa": -0.5}, "r²SCAN+rVV10_structure": {"cell_A": [[3.896, 3.862, 0.0], [3.896, -3.863, 0.0], [0.0, 0.0, -7.747]], "fractional_positions": {"Sr": "0.0000 0.0030 0.4997; 0.4958 0.4983 0.9998", "Na": "0.9952 0.0035 0.9992", "La": "0.4977 0.4997 0.4998", "Ti": "0.9960 0.5014 0.7550; 0.9961 0.5014 0.2441; 0.4953 0.0012 0.7559; 0.4957 0.0009 0.2433", "O": "0.0393 0.4704 0.5004; 0.9734 0.5380 0.0002; 0.2432 0.2401 0.7783; 0.4716 0.0345 0.5003; 0.2442 0.2412 0.2224; 0.5419 0.9721 0.0002; 0.2671 0.7342 0.7433; 0.2663 0.7352 0.2572; 0.7378 0.2637 0.7421; 0.7527 0.7493 0.7119; 0.7387 0.2631 0.2584; 0.7519 0.7487 0.2886"}}, "notes_on_the_results": {"doubts": ["In r²SCAN+rVV10, PBEsol and the LDA a vibration that carries a dipole is so soft that the static permittivity along c (the most polarisable axis in PBEsol) is uncertain by more than 20%.", "The functionals differ more than twofold on the polarisation of its ions' shifts, so their static permittivities are for different states.", "In PBEsol a field of 1 MV/cm seems to switch the cell to another polarisation or form, which may even lie slightly lower, so the permittivity between the fields includes that jump, and may not be reversible.", "In r²SCAN+rVV10, PBEsol and the LDA the cell is polar, so its permittivity may be a frozen ferroelectric's, and far from that at room temperature."]}, "run_times": ["a search with the learned potential PET-MAD (20 atoms): 106 s on 16 vCPUs (Intel Xeon).", "PBEsol permittivity and Born charges by perturbation theory in Quantum ESPRESSO (20 atoms): 1,924 s on 16 vCPUs (AMD EPYC).", "PBEsol forces on displaced atoms in Quantum ESPRESSO, 3 runs (20 atoms): 243 to 393 s each on 16 vCPUs (AMD EPYC)."]}